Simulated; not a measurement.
{"formula": "Fe5Ge", "space_group": "P-3m1", "property": "surface energy and work function", "of": {"face": "(0 0 0 1)", "termination": "half a plane of Ge, with Fe at 0.91 Å beneath it as cut"}, "method": {"name": "r²SCAN on a slab", "program": "dft", "known_error": "In our r²SCAN tests on four faces of Fe and Ni, work functions were 0.25 to 1.0 eV too low, and Fe's mean surface energy matched measurement; other magnets' are untested."}, "notes": ["The slab was started in the crystal's magnetic order, and no other was tried at the face.", "The surface stress is rough: in our test on one face of a metal, it went from 0.8 to 1.9 N/m with the mesh and the thickness.", "The moments are sizes, for each element's outermost atoms, however deep those lie. Each is within a sphere whose radius is about 0.4 of its atom's shortest bond, so a change in that bond at the face changes the value by that alone.", "The cut leaves half of one plane on each side, and a face that ends in a whole plane can have very different values.", "The cut breaks 48.8 Fe–Ge (2.50 to 2.86 Å) and 13.9 Fe–Fe (2.54 Å) bonds per nm², for the two new faces together.", "The slab is bare and stoichiometric. A learned potential (PET-OMat) chose its cut and starting positions, from which r²SCAN relaxed it. A reconstruction may have been missed, and no other thickness was tried.", "The remaining notes are on the crystal's structure and ground state.", "r²SCAN puts the magnetic metals Cr, Fe and Co too low in energy beside many of their compounds, so one that has been made can seem unstable, most of all where that element is among its competing phases.", "r²SCAN can give a metal moments that are too large, or that the real one lacks, and can choose the wrong order."], "values": {"surface_energy_J_per_m2": 1.95, "work_function_eV": 4.59, "tensile_surface_stress_averaged_over_directions_N_per_m": 2.0, "outer_atoms_move_out_from_slab_middle_A": {"Ge": -0.16}, "moment_within_spheres_of_topmost_atoms_μB": {"Fe": 2.96}, "their_moment_within_spheres_in_the_crystal_μB": {"Fe": 2.59}}, "structure": {"cell": {"a": 4.07, "c": 5.004}, "sites": [["Fe", "1a", 0, 0, 0], ["Fe", "2d", "1/3", "2/3", 0.1737], ["Fe", "2d", "1/3", "2/3", 0.682], ["Ge", "1b", 0, 0, 0.5]], "relaxed_in": "r²SCAN", "starting_structure": "a calculated one from the Open Quantum Materials Database", "slab": {"atoms": 36, "thickness_A": 15.0, "surface_cell": {"a": 4.07, "b": 7.05, "gamma": 90.0}}}, "ground_state": {"method": "r²SCAN", "program": "dft", "energy_above_hull_meV_per_atom": 7, "magnetic_order": "ferromagnetic"}, "notes_on_the_results": {"notes": ["Another cut of this face gives 2.05 J/m², as the mean of its two sides."]}, "run_times": {"this_property": ["The learned potential PET-OMat, first guess at the structure, which DFT may not use (6 atoms): 6 s on 4 vCPUs (AMD EPYC).", "The learned potential PET-OMat, screening and relaxations of candidate slabs, 3 runs (at most 96 atoms): from 29 s (1 face) to 1.8 min (14 faces) on 16 vCPUs, summing to 3.0 min.", "r²SCAN relaxation in a fixed cell (18 atoms, 81 k-points, spin-polarised, cell with vacuum, 5 steps): 82 s on 4 vCPUs (Intel Xeon 6975P-C).", "r²SCAN relaxation in a fixed cell, 3 runs (spin-polarised, cell with vacuum): from 41 s (18 atoms, 72 k-points, 6 steps) to 2.6 min (48 atoms, 27 k-points, 6 steps) on 16 vCPUs (AMD EPYC), summing to 5.2 min.", "r²SCAN single point, 4 runs (spin-polarised): from 40 s (6 atoms, 2,548 k-points) to 3.7 min (18 atoms, 196 k-points, cell with vacuum) on 4 vCPUs, summing to 9.5 min.", "r²SCAN single point, 4 runs (spin-polarised): from 30 s (18 atoms, 154 k-points, cell with vacuum) to 2.2 min (48 atoms, 70 k-points, cell with vacuum) on 16 vCPUs (AMD EPYC), summing to 5.8 min.", "Together these used 4.5 vCPU-hours.", "These runs were for 4 cuts of its faces together."]}}